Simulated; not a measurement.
{"material": "amorphous ZrO₂ on Si", "family": "amorphous insulators on silicon, germanium and other cubic channels", "design": {"channel": "Si", "host": "Zr", "guest": null, "share": 0.1, "nitrogen": 0}, "what": "one periodic stack of amorphous ZrO₂ and Si(001), with two interfaces", "formula": "Zr37O90Si88", "method": "A stack is periodic, with two abrupt interfaces on Si(001), and has no native oxide, interlayer, hydrogen or fixed charge. The insulator has just enough extra anions to take the electrons of the faces' cut bonds. The insulator was melted and quenched between the faces by the learned potential PET-MAD, with every mass set to 25 u, under restraints that keep the channel whole, its back bonds free of anions, the anions apart and the film unpolarised. Then r²SCAN relaxed it for up to about eight steps at one k-point, with the channel's inner planes held, and lined up the two sides by the potentials at their atoms. The insulator's edges are medians over 6 cells of the glass alone, which PET-MAD quenched and r²SCAN relaxed. They are from PBE0 with 1/ε∞ of exact exchange, in one snapshot of PET-MAD's zero-point and 300 K vibrations. The channel's edges are HSE06's at r²SCAN's lattice, with the valence edge raised as spin–orbit coupling raises r²SCAN's. The code is our DFT code, but for the channel's lattice and spin–orbit shift and the glass's ε∞, which are VASP's.", "check_against_measurements": {"summary": "This method failed its check, against internal photoemission from one group on 12 channels and photoemission from seven groups on silicon. Between channels, a change in the insulator's conduction edge over the channel's valence edge was 0.68 eV off (root mean square), where 0.5 was allowed and predicting no change gives 0.70. A change of insulator was 0.69 eV off for electrons, against 0.64, and 0.87 for holes, against 0.92. Without silica, both were about twice as far off as predicting no change. Against internal photoemission, the conduction edges of insulators other than silica lay 0.5 eV too low on silicon, on average, and 0.5 eV too high on germanium. Barriers for holes were 0.7 eV too high on average, and Al₂O₃'s and HfO₂'s on silicon 0.9 to 2.3 eV too high. Nine of the alloy channels weren't compared, SiGe among them. The channel's gap, which the barrier for electrons subtracts, is unchecked, as are the density, the permittivity and the bonds.", "properties": {}}, "caveats": ["The potential feels no long-range field, and it sets where the ions near the interface end up, and so the interface's dipole. Melting eight pairs again in r²SCAN moved their mean barriers by up to 0.7 eV, and the standard errors leave that out.", "A stack has a gap if r²SCAN gives it over 0.3 eV at its one k-point. The others are averaged in, and the mean is unsound if they are the majority.", "By our own rule, a cell is partly crystallised if its cations' strongest Bragg peak is over half a perfect crystal's. Glassy ones have 0.15 to 0.4 of it, and some lie between.", "The hybrid's gaps of these glasses can miss those of real films by about 2 eV either way. Silica's is 9.9 eV against a measured 8.9 (Afanas'ev and Stesmans, 2000)."], "why_null": "On silicon, melts by this potential put the conduction edges of Al₂O₃, AlN and ZrO₂ 0.9 to 1.7 eV below those from internal photoemission, so such melts' barriers are left null where the cations are mostly Al or mostly Zr.", "against_photoemission": "In this design's mean, the insulator's conduction edge over the channel's valence edge is 0.84 eV below the median of 3 series of measurements (whose values span 1.0 eV), and the barrier for holes is 0.49 eV above the median of 3 series of measurements (whose values span 0.6 eV).", "this_stack": {"electron_barrier_ev": null, "hole_barrier_ev": null, "r2scan_gap_at_one_k_point_ev": 1.297}, "mean_of_all_stacks": {"electron_barrier_ev": null, "hole_barrier_ev": null, "percent_with_a_gap": 100.0}, "partly_crystallised": false, "strongest_bragg_peak_of_the_cations": 0.218, "mean_atom_of_the_channel_faces": {"bonds_to_insulator_anions": 2.0, "bonds_to_insulator_cations": 0.0, "bonds_along_the_face": 0.0, "share_with_under_four_bonds": 0.0}, "largest_force_left_ev_angstrom": 0.09, "quench_ps": 13.8, "structure_from_learned_potential": {"lattice_angstrom": [[10.88, 0.0, 0.0], [0.0, 10.88, 0.0], [0.0, 0.0, 30.318]], "sites_fractional": [["Si", 0.0072, 0.9616, 0.4529], ["Si", 0.27, 0.266, 0.4479], ["Si", 0.0338, 0.5056, 0.4468], ["Si", 0.2353, 0.7282, 0.4402], ["Si", 0.5042, 0.014, 0.4469], ["Si", 0.7188, 0.2129, 0.4513], ["Si", 0.4883, 0.4661, 0.4508], ["Si", 0.7832, 0.765, 0.455], ["Si", 0.131, 0.367, 0.4008], ["Si", 0.3739, 0.1251, 0.4015], ["Si", 0.1257, 0.8685, 0.3982], ["Si", 0.3875, 0.6162, 0.4047], ["Si", 0.6276, 0.3629, 0.4043], ["Si", 0.8829, 0.1146, 0.4117], ["Si", 0.6298, 0.8687, 0.4092], ["Si", 0.8758, 0.6168, 0.4077], ["Si", 0.9947, 0.2436, 0.361], ["Si", 0.2496, 0.0005, 0.3576], ["Si", 0.9942, 0.7418, 0.3582], ["Si", 0.2535, 0.5006, 0.3583], ["Si", 0.4987, 0.2501, 0.3576], ["Si", 0.7525, 0.998, 0.3623], ["Si", 0.5048, 0.7503, 0.3608], ["Si", 0.7492, 0.497, 0.361], ["Si", 0.125, 0.125, 0.314], ["Si", 0.375, 0.375, 0.314], ["Si", 0.125, 0.625, 0.314], ["Si", 0.375, 0.875, 0.314], ["Si", 0.625, 0.125, 0.314], ["Si", 0.875, 0.375, 0.314], ["Si", 0.625, 0.625, 0.314], ["Si", 0.875, 0.875, 0.314], ["Si", 0.0, 0.0, 0.2691], ["Si", 0.25, 0.25, 0.2691], ["Si", 0.0, 0.5, 0.2691], ["Si", 0.25, 0.75, 0.2691], ["Si", 0.5, 0.0, 0.2691], ["Si", 0.75, 0.25, 0.2691], ["Si", 0.5, 0.5, 0.2691], ["Si", 0.75, 0.75, 0.2691], ["Si", 0.125, 0.375, 0.2243], ["Si", 0.375, 0.125, 0.2243], ["Si", 0.125, 0.875, 0.2243], ["Si", 0.375, 0.625, 0.2243], ["Si", 0.625, 0.375, 0.2243], ["Si", 0.875, 0.125, 0.2243], ["Si", 0.625, 0.875, 0.2243], ["Si", 0.875, 0.625, 0.2243], ["Si", 0.0, 0.25, 0.1794], ["Si", 0.25, 0.0, 0.1794], ["Si", 0.0, 0.75, 0.1794], ["Si", 0.25, 0.5, 0.1794], ["Si", 0.5, 0.25, 0.1794], ["Si", 0.75, 0.0, 0.1794], ["Si", 0.5, 0.75, 0.1794], ["Si", 0.75, 0.5, 0.1794], ["Si", 0.125, 0.125, 0.1346], ["Si", 0.375, 0.375, 0.1346], ["Si", 0.125, 0.625, 0.1346], ["Si", 0.375, 0.875, 0.1346], ["Si", 0.625, 0.125, 0.1346], ["Si", 0.875, 0.375, 0.1346], ["Si", 0.625, 0.625, 0.1346], ["Si", 0.875, 0.875, 0.1346], ["Si", 0.0026, 0.0027, 0.0881], ["Si", 0.2381, 0.2611, 0.0893], ["Si", 0.0004, 0.5032, 0.0875], ["Si", 0.2537, 0.7458, 0.088], ["Si", 0.4969, 0.007, 0.0909], ["Si", 0.7499, 0.249, 0.0884], ["Si", 0.5014, 0.5026, 0.0882], ["Si", 0.746, 0.753, 0.0899], ["Si", 0.1299, 0.3907, 0.0374], ["Si", 0.3656, 0.134, 0.0496], ["Si", 0.1272, 0.8708, 0.0443], ["Si", 0.3856, 0.6303, 0.0393], ["Si", 0.6199, 0.3705, 0.0438], ["Si", 0.8858, 0.1379, 0.0415], ["Si", 0.6276, 0.889, 0.0463], ["Si", 0.8652, 0.6253, 0.0449], ["Si", 0.9742, 0.2956, 0.9932], ["Si", 0.2636, 0.9956, 0.0039], ["Si", 0.9775, 0.7645, 0.0022], ["Si", 0.2928, 0.4852, 0.9907], ["Si", 0.475, 0.258, 0.0007], ["Si", 0.7825, 0.9851, 0.002], ["Si", 0.4862, 0.7944, 0.9986], ["Si", 0.7499, 0.4891, 0.9992], ["O", 0.5246, 0.1588, 0.9644], ["Zr", 0.505, 0.1852, 0.8612], ["O", 0.5877, 0.7346, 0.661], ["O", 0.0866, 0.9862, 0.7478], ["Zr", 0.7756, 0.5497, 0.7751], ["O", 0.8924, 0.3131, 0.6775], ["O", 0.8189, 0.5687, 0.6348], ["O", 0.2229, 0.0068, 0.8243], ["O", 0.0843, 0.5137, 0.5856], ["O", 0.0499, 0.462, 0.4989], ["O", 0.3955, 0.2233, 0.7401], ["O", 0.2113, 0.8329, 0.8999], ["O", 0.1626, 0.9927, 0.6674], ["Zr", 0.2633, 0.104, 0.7168], ["Zr", 0.0254, 0.7847, 0.8934], ["O", 0.8609, 0.0104, 0.8071], ["Zr", 0.9215, 0.4163, 0.6195], ["O", 0.9114, 0.6322, 0.8131], ["Zr", 0.2014, 0.0326, 0.8948], ["Zr", 0.5659, 0.3029, 0.7386], ["O", 0.8, 0.9604, 0.6869], ["Zr", 0.781, 0.1519, 0.6607], ["O", 0.5386, 0.4979, 0.5001], ["O", 0.385, 0.3672, 0.98], ["O", 0.4231, 0.533, 0.6243], ["O", 0.7179, 0.8089, 0.5888], ["O", 0.033, 0.793, 0.6567], ["Zr", 0.3025, 0.3419, 0.7903], ["O", 0.1093, 0.9785, 0.4922], ["O", 0.8473, 0.4696, 0.5572], ["Zr", 0.7706, 0.1799, 0.789], ["Zr", 0.4601, 0.596, 0.8084], ["Zr", 0.7231, 0.796, 0.7102], ["O", 0.3444, 0.2464, 0.8431], ["O", 0.7389, 0.6985, 0.5], ["O", 0.2224, 0.6631, 0.6615], ["O", 0.3978, 0.0454, 0.8966], ["O", 0.2669, 0.5581, 0.945], ["O", 0.6196, 0.0756, 0.6301], ["Zr", 0.7987, 0.6598, 0.5622], ["Zr", 0.0556, 0.6442, 0.7017], ["O", 0.8798, 0.8757, 0.9927], ["Zr", 0.0586, 0.0962, 0.804], ["O", 0.9559, 0.0886, 0.646], ["O", 0.2602, 0.7656, 0.4919], ["O", 0.4695, 0.5959, 0.88], ["Zr", 0.9533, 0.3207, 0.8815], ["O", 0.148, 0.6941, 0.7552], ["Zr", 0.5393, 0.9901, 0.9356], ["O", 0.6436, 0.5599, 0.8245], ["O", 0.8226, 0.4446, 0.8838], ["O", 0.3839, 0.9094, 0.9869], ["O", 0.0914, 0.1659, 0.8645], ["O", 0.054, 0.8383, 0.8222], ["O", 0.9567, 0.5153, 0.7432], ["O", 0.3428, 0.7494, 0.8261], ["O", 0.279, 0.5143, 0.5487], ["Zr", 0.6313, 0.5454, 0.6541], ["O", 0.0141, 0.7148, 0.9538], ["O", 0.8382, 0.831, 0.8707], ["O", 0.6112, 0.1112, 0.4634], ["Zr", 0.1364, 0.1515, 0.6242], ["O", 0.3438, 0.1384, 0.655], ["O", 0.3186, 0.9235, 0.7371], ["O", 0.4454, 0.664, 0.7467], ["O", 0.0049, 0.973, 0.9031], ["Zr", 0.461, 0.5665, 0.5583], ["O", 0.5247, 0.2983, 0.5707], ["Zr", 0.986, 0.9442, 0.6926], ["Zr", 0.1471, 0.351, 0.5437], ["Zr", 0.6947, 0.3584, 0.5528], ["Zr", 0.6448, 0.4969, 0.8916], ["O", 0.7195, 0.7521, 0.7761], ["O", 0.6353, 0.5366, 0.5823], ["O", 0.679, 0.5385, 0.9557], ["O", 0.1741, 0.2076, 0.7682], ["O", 0.1956, 0.0135, 0.5833], ["O", 0.6305, 0.0316, 0.8785], ["Zr", 0.5495, 0.8648, 0.6021], ["Zr", 0.2235, 0.8476, 0.7909], ["O", 0.2866, 0.5152, 0.8262], ["O", 0.0402, 0.3897, 0.8286], ["O", 0.7527, 0.2783, 0.4975], ["O", 0.8928, 0.8675, 0.4652], ["O", 0.2068, 0.0584, 0.9603], ["O", 0.9416, 0.209, 0.7636], ["Zr", 0.1259, 0.644, 0.5311], ["O", 0.0266, 0.2655, 0.5825], ["O", 0.9678, 0.7095, 0.5443], ["O", 0.2485, 0.3124, 0.6016], ["O", 0.7713, 0.284, 0.6068], ["O", 0.21, 0.7784, 0.5686], ["O", 0.1129, 0.6296, 0.8676], ["O", 0.1415, 0.2296, 0.6859], ["O", 0.3733, 0.3713, 0.4582], ["Zr", 0.0894, 0.5507, 0.8047], ["O", 0.7333, 0.3661, 0.7732], ["O", 0.5481, 0.8042, 0.9493], ["O", 0.5873, 0.1825, 0.8017], ["O", 0.703, 0.1705, 0.7228], ["O", 0.4037, 0.9733, 0.4835], ["O", 0.8601, 0.3922, 0.9866], ["O", 0.2113, 0.2362, 0.4966], ["Zr", 0.238, 0.4966, 0.6268], ["O", 0.8351, 0.1899, 0.8583], ["Zr", 0.2909, 0.6529, 0.8879], ["Zr", 0.8227, 0.0124, 0.8873], ["Zr", 0.0345, 0.3371, 0.7255], ["O", 0.5844, 0.3841, 0.6804], ["O", 0.4741, 0.7448, 0.5609], ["Zr", 0.207, 0.8409, 0.6301], ["O", 0.1239, 0.6291, 0.4561], ["O", 0.7406, 0.0179, 0.9507], ["O", 0.387, 0.857, 0.6437], ["O", 0.1759, 0.443, 0.7531], ["O", 0.9188, 0.7852, 0.7303], ["O", 0.5753, 0.3335, 0.8878], ["O", 0.7143, 0.5948, 0.7136], ["Zr", 0.2677, 0.935, 0.5266], ["Zr", 0.4687, 0.1544, 0.6067], ["O", 0.5791, 0.8978, 0.7251], ["Zr", 0.4388, 0.8045, 0.7071], ["Zr", 0.8752, 0.8163, 0.803], ["O", 0.0765, 0.4709, 0.6679], ["O", 0.4699, 0.4249, 0.7775], ["O", 0.0105, 0.2683, 0.9425], ["O", 0.4435, 0.0026, 0.5705]]}, "structure_after_r2scan": {"lattice_angstrom": [[10.88, 0.0, 0.0], [0.0, 10.88, 0.0], [0.0, 0.0, 30.318]], "sites_fractional": [["Si", 0.0051, 0.9627, 0.452], ["Si", 0.2692, 0.2696, 0.448], ["Si", 0.0314, 0.5099, 0.4456], ["Si", 0.2349, 0.7298, 0.4405], ["Si", 0.5029, 0.0158, 0.4468], ["Si", 0.7166, 0.2122, 0.4511], ["Si", 0.4883, 0.4654, 0.4511], ["Si", 0.7815, 0.7696, 0.4534], ["Si", 0.1304, 0.3699, 0.401], ["Si", 0.3724, 0.1268, 0.4022], ["Si", 0.126, 0.8699, 0.3983], ["Si", 0.3882, 0.6173, 0.4058], ["Si", 0.6266, 0.3626, 0.4045], ["Si", 0.8823, 0.1163, 0.4121], ["Si", 0.6285, 0.8716, 0.4089], ["Si", 0.8734, 0.6186, 0.4075], ["Si", 0.995, 0.2444, 0.3608], ["Si", 0.2502, 0.0015, 0.3575], ["Si", 0.9949, 0.7422, 0.358], ["Si", 0.2546, 0.5019, 0.3585], ["Si", 0.4976, 0.25, 0.3575], ["Si", 0.7526, 0.9993, 0.362], ["Si", 0.5048, 0.7508, 0.3607], ["Si", 0.7483, 0.4968, 0.3606], ["Si", 0.125, 0.125, 0.314], ["Si", 0.375, 0.375, 0.314], ["Si", 0.125, 0.625, 0.314], ["Si", 0.375, 0.875, 0.314], ["Si", 0.625, 0.125, 0.314], ["Si", 0.875, 0.375, 0.314], ["Si", 0.625, 0.625, 0.314], ["Si", 0.875, 0.875, 0.314], ["Si", 0.0, 0.0, 0.2691], ["Si", 0.25, 0.25, 0.2691], ["Si", 0.0, 0.5, 0.2691], ["Si", 0.25, 0.75, 0.2691], ["Si", 0.5, 0.0, 0.2691], ["Si", 0.75, 0.25, 0.2691], ["Si", 0.5, 0.5, 0.2691], ["Si", 0.75, 0.75, 0.2691], ["Si", 0.125, 0.375, 0.2243], ["Si", 0.375, 0.125, 0.2243], ["Si", 0.125, 0.875, 0.2243], ["Si", 0.375, 0.625, 0.2243], ["Si", 0.625, 0.375, 0.2243], ["Si", 0.875, 0.125, 0.2243], ["Si", 0.625, 0.875, 0.2243], ["Si", 0.875, 0.625, 0.2243], ["Si", 0.0, 0.25, 0.1794], ["Si", 0.25, 0.0, 0.1794], ["Si", 0.0, 0.75, 0.1794], ["Si", 0.25, 0.5, 0.1794], ["Si", 0.5, 0.25, 0.1794], ["Si", 0.75, 0.0, 0.1794], ["Si", 0.5, 0.75, 0.1794], ["Si", 0.75, 0.5, 0.1794], ["Si", 0.125, 0.125, 0.1346], ["Si", 0.375, 0.375, 0.1346], ["Si", 0.125, 0.625, 0.1346], ["Si", 0.375, 0.875, 0.1346], ["Si", 0.625, 0.125, 0.1346], ["Si", 0.875, 0.375, 0.1346], ["Si", 0.625, 0.625, 0.1346], ["Si", 0.875, 0.875, 0.1346], ["Si", 0.0014, 0.0019, 0.0878], ["Si", 0.2376, 0.2603, 0.0901], ["Si", 0.9986, 0.5029, 0.0879], ["Si", 0.2527, 0.7458, 0.0885], ["Si", 0.4967, 0.0058, 0.0911], ["Si", 0.7503, 0.248, 0.0886], ["Si", 0.5016, 0.5016, 0.0888], ["Si", 0.7449, 0.7536, 0.0902], ["Si", 0.1258, 0.3866, 0.0385], ["Si", 0.3613, 0.1295, 0.0505], ["Si", 0.1228, 0.8659, 0.0443], ["Si", 0.3842, 0.6286, 0.0405], ["Si", 0.617, 0.3661, 0.0446], ["Si", 0.8819, 0.1346, 0.0405], ["Si", 0.625, 0.8872, 0.0456], ["Si", 0.8598, 0.6221, 0.0456], ["Si", 0.9706, 0.293, 0.994], ["Si", 0.2588, 0.9913, 0.0051], ["Si", 0.971, 0.7593, 0.003], ["Si", 0.2897, 0.4793, 0.9952], ["Si", 0.4717, 0.2522, 0.0026], ["Si", 0.7782, 0.9819, 0.0005], ["Si", 0.4825, 0.7929, 0.9987], ["Si", 0.7453, 0.4849, 0.0003], ["O", 0.5209, 0.1548, 0.9654], ["Zr", 0.4986, 0.1824, 0.8591], ["O", 0.5722, 0.7413, 0.6628], ["O", 0.04, 0.9521, 0.7576], ["Zr", 0.7667, 0.5581, 0.7768], ["O", 0.8835, 0.3155, 0.6748], ["O", 0.8091, 0.5695, 0.6372], ["O", 0.2051, 0.9875, 0.8258], ["O", 0.0737, 0.5159, 0.5841], ["O", 0.0416, 0.4672, 0.4983], ["O", 0.4002, 0.2391, 0.7358], ["O", 0.1979, 0.8199, 0.9051], ["O", 0.1527, 1.0, 0.6712], ["Zr", 0.2731, 0.1177, 0.7124], ["Zr", 0.0134, 0.77, 0.8939], ["O", 0.8542, 0.0105, 0.8101], ["Zr", 0.9114, 0.4212, 0.6171], ["O", 0.9062, 0.6312, 0.8116], ["Zr", 0.1907, 0.02, 0.8965], ["Zr", 0.5712, 0.3154, 0.7378], ["O", 0.7909, 0.9632, 0.6878], ["Zr", 0.7728, 0.1566, 0.6588], ["O", 0.5407, 0.4975, 0.5009], ["O", 0.3814, 0.3622, 0.9829], ["O", 0.4158, 0.5363, 0.623], ["O", 0.7085, 0.8122, 0.5912], ["O", 0.0264, 0.8014, 0.6545], ["Zr", 0.303, 0.3492, 0.7862], ["O", 0.1049, 0.9809, 0.4925], ["O", 0.8368, 0.4793, 0.5564], ["Zr", 0.77, 0.1817, 0.7896], ["Zr", 0.4499, 0.6037, 0.8121], ["Zr", 0.7127, 0.7996, 0.7112], ["O", 0.344, 0.2525, 0.8383], ["O", 0.7319, 0.7085, 0.4992], ["O", 0.2126, 0.6672, 0.6592], ["O", 0.3897, 0.0466, 0.8955], ["O", 0.261, 0.5515, 0.9496], ["O", 0.6099, 0.0749, 0.6278], ["Zr", 0.7887, 0.6698, 0.5602], ["Zr", 0.0452, 0.6453, 0.6989], ["O", 0.877, 0.873, 0.9926], ["Zr", 0.0649, 0.1028, 0.8038], ["O", 0.9466, 0.0912, 0.646], ["O", 0.2587, 0.7676, 0.4924], ["O", 0.4571, 0.582, 0.881], ["Zr", 0.9477, 0.3227, 0.882], ["O", 0.1378, 0.6895, 0.7524], ["Zr", 0.5333, 0.9892, 0.9348], ["O", 0.6353, 0.5687, 0.8257], ["O", 0.8147, 0.4437, 0.8835], ["O", 0.3803, 0.9081, 0.9881], ["O", 0.0886, 0.1606, 0.8654], ["O", 0.0687, 0.79, 0.8248], ["O", 0.9443, 0.5166, 0.7399], ["O", 0.3349, 0.7506, 0.8354], ["O", 0.2703, 0.5208, 0.549], ["Zr", 0.6221, 0.5511, 0.6531], ["O", 0.0011, 0.7027, 0.9548], ["O", 0.8419, 0.8261, 0.865], ["O", 0.6092, 0.1117, 0.4654], ["Zr", 0.1246, 0.1573, 0.6239], ["O", 0.3385, 0.1465, 0.6507], ["O", 0.3068, 0.9401, 0.7378], ["O", 0.3961, 0.7023, 0.7561], ["O", 0.9983, 0.9629, 0.9022], ["Zr", 0.4536, 0.5726, 0.5572], ["O", 0.5173, 0.3045, 0.5683], ["Zr", 0.9757, 0.945, 0.693], ["Zr", 0.1377, 0.354, 0.5424], ["Zr", 0.6857, 0.3668, 0.5498], ["Zr", 0.6367, 0.4931, 0.8923], ["O", 0.73, 0.7643, 0.7765], ["O", 0.6273, 0.5452, 0.5821], ["O", 0.6727, 0.532, 0.9565], ["O", 0.186, 0.1938, 0.7677], ["O", 0.1857, 0.0158, 0.5851], ["O", 0.6243, 0.0309, 0.8769], ["Zr", 0.5404, 0.8713, 0.603], ["Zr", 0.2293, 0.8316, 0.79], ["O", 0.2785, 0.5166, 0.8236], ["O", 0.0289, 0.3874, 0.8269], ["O", 0.7503, 0.2808, 0.4971], ["O", 0.8917, 0.8688, 0.4661], ["O", 0.2002, 0.0525, 0.9613], ["O", 0.941, 0.2062, 0.7614], ["Zr", 0.1186, 0.6494, 0.5306], ["O", 0.0162, 0.2693, 0.5817], ["O", 0.9605, 0.7145, 0.5458], ["O", 0.2367, 0.317, 0.6006], ["O", 0.7616, 0.2893, 0.6044], ["O", 0.2019, 0.7834, 0.5684], ["O", 0.1027, 0.6027, 0.8743], ["O", 0.1365, 0.2347, 0.6857], ["O", 0.3732, 0.3723, 0.4612], ["Zr", 0.0814, 0.5521, 0.806], ["O", 0.7332, 0.3706, 0.7748], ["O", 0.5396, 0.8024, 0.9484], ["O", 0.5862, 0.1866, 0.7995], ["O", 0.7018, 0.1794, 0.721], ["O", 0.4015, 0.9734, 0.4834], ["O", 0.8574, 0.391, 0.9875], ["O", 0.2077, 0.2393, 0.4967], ["Zr", 0.2297, 0.5017, 0.6249], ["O", 0.832, 0.1918, 0.8579], ["Zr", 0.2772, 0.6436, 0.8926], ["Zr", 0.8172, 0.0045, 0.883], ["Zr", 0.0184, 0.343, 0.7229], ["O", 0.5835, 0.387, 0.6777], ["O", 0.4662, 0.7501, 0.5619], ["Zr", 0.1971, 0.8509, 0.6292], ["O", 0.1204, 0.6338, 0.4566], ["O", 0.7351, 0.0101, 0.9489], ["O", 0.3768, 0.8705, 0.645], ["O", 0.1629, 0.4366, 0.7533], ["O", 0.9083, 0.7744, 0.7239], ["O", 0.5708, 0.3278, 0.8868], ["O", 0.6881, 0.6001, 0.7165], ["Zr", 0.2633, 0.9382, 0.5258], ["Zr", 0.463, 0.1595, 0.6028], ["O", 0.5704, 0.9027, 0.7283], ["Zr", 0.4281, 0.8179, 0.7082], ["Zr", 0.9002, 0.8244, 0.7959], ["O", 0.0683, 0.4723, 0.6657], ["O", 0.4669, 0.4431, 0.7737], ["O", 0.0057, 0.2674, 0.9427], ["O", 0.4327, 0.0051, 0.5691]]}, "definitions": "The barrier for holes is the channel's valence edge less the insulator's, and that for electrons is the insulator's conduction edge less the channel's. By our own rule, the glass's valence edge passes over one filled level for every 20 anions, which in oxides usually puts it 0.2 to 0.7 eV under the highest, and with nitrogen can put it further. Its conduction edge passes over up to as many empty levels that are spread over fewer than ten atoms.", "run_times": ["r²SCAN and HSE06 on the channel's crystal in our DFT code (8 atoms): 26 s on 16 vCPUs (Intel Xeon).", "melt, quench and vibrations of the glass with PET-MAD, 6 runs (99 atoms): 888 to 1,535 s each on 4 vCPUs (AMD EPYC, Intel Xeon).", "r²SCAN relaxation of the glass in our DFT code, 6 runs (99 atoms): 70 to 394 s each on 16 vCPUs (AMD EPYC, Intel Xeon).", "levels of the glass in our DFT code, once with HSE06 and twice with dielectric-dependent PBE0, 6 runs (99 atoms): 195 to 486 s each on 16 vCPUs (AMD EPYC, Intel Xeon).", "melt and quench of the insulator on the channel with PET-MAD, 10 runs (215 atoms): 505 to 852 s each on 16 vCPUs (AMD EPYC, Intel Xeon).", "r²SCAN relaxation of the stack in our DFT code, 10 runs (215 atoms): 92 to 251 s each on 16 vCPUs (AMD EPYC, Intel Xeon)."]}